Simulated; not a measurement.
{"formula": "YMgPt2Ga4", "space_group": "Amm2", "property": "electric field gradients and quadrupole couplings", "method": {"name": "r²SCAN", "program": "dft", "known_error": "These runs use's own PAW data, which differ from the ground state's."}, "notes": ["The gradients are for atoms at rest. Vzz is the tensor's principal value of largest size. A coupling is the size of eQVzz/h, for the isotope's tabulated quadrupole moment Q (Stone, IAEA, INDC(NDS)-0833, 2021). A site's number counts its element's sites in the structure's order.", "Spin–orbit coupling is left out, which can move the gradients at and beside Pt. In our tests it moved some heavy elements' by next to nothing, and Bi's in Bi₂Se₃ by over half."], "caution": "Some of these results are doubtful; see the notes after them.", "values": {"sites": {"Y": {"Vzz_1e21_V_per_m2": 8.84, "asymmetry": 0.94}, "Mg": {"Vzz_1e21_V_per_m2": -1.36, "asymmetry": 0.94, "isotope": "25Mg", "quadrupole_coupling_size_MHz": 6.55, "highest_NQR_line_MHz": 1.75}, "Pt1": {"Vzz_1e21_V_per_m2": -10.5, "asymmetry": 0.8, "Vzz_axis": "along b"}, "Pt2": {"Vzz_1e21_V_per_m2": -5.55, "asymmetry": 0.58, "Vzz_axis": "along b"}, "Ga1": {"Vzz_1e21_V_per_m2": 2.32, "asymmetry": 0.29, "isotope": "69Ga", "quadrupole_coupling_size_MHz": 9.61, "highest_NQR_line_MHz": 4.87}, "Ga2": {"Vzz_1e21_V_per_m2": 6.42, "asymmetry": 0.15, "isotope": "69Ga", "quadrupole_coupling_size_MHz": 26.5, "highest_NQR_line_MHz": 13.3}}}, "structure": {"cell": {"a": 6.834, "b": 4.225, "c": 9.827}, "sites": [["Y", "2a", 0, 0, 0], ["Mg", "2b", 0.5, 0, 0.1557], ["Pt", "2a", 0, 0, 0.2864], ["Pt", "2b", 0.5, 0, 0.872], ["Ga", "4c", 0.2046, 0, 0.7094], ["Ga", "4c", 0.306, 0, 0.4412]], "relaxed_in": "r²SCAN", "starting_structure": "a calculated one from the Open Quantum Materials Database"}, "ground_state": {"method": "r²SCAN", "program": "dft", "energy_above_hull_meV_per_atom": 15, "magnetic_order": "none"}, "notes_on_the_results": {"notes": ["By Löwdin's projections in the DFT code, Pt1's d orbitals hold 8.97 electrons, and dxy + dx²−y² − (dxz + dyz)/2 − dz² is −0.02, with z along the axis of Vzz; Pt2's d orbitals hold 9.05 electrons, and dxy + dx²−y² − (dxz + dyz)/2 − dz² is +0.01, with z along the axis of Vzz. These counts move charge from anions to cations, so they compare only between sites with like neighbours, and to about 0.03 electron. A positive imbalance makes Vzz more positive, but uneven p orbitals, which aren't counted, often outweigh it.", "The gradient at Pt1 and Pt2 is what is left of large parts that cancel.", "At Y, Mg, Ga1 and Ga2, a coarser mesh of k-points may change the gradient by up to a quarter, or by 0.04 × 10²¹ V/m² where it is small.", "We haven't compared a gradient at Pt1 and Pt2 with measurement, so the known error doesn't cover it.", "Where the asymmetry is near 1, Vzz's sign and axis say little."]}, "run_times": {"this_property": ["r²SCAN single point with electric field gradients (8 atoms, 2,880 k-points): 2.3 min on 4 vCPUs (Intel Xeon).", "r²SCAN single point with electric field gradients on a coarser k-mesh as a check (8 atoms, 1,350 k-points): 43 s on 4 vCPUs (Intel Xeon).", "r²SCAN single point (8 atoms, 600 k-points): 49 s on 4 vCPUs (AMD EPYC).", "Together these used 15 vCPU-minutes."]}}